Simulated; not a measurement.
{"formula": "ZrAl3", "space_group": "Pmmn", "property": "optical response and colour of a metal", "method": {"name": "r²SCAN", "program": "dft", "known_error": "In our tests on 21 metals, its reflectance near 633 nm missed the measured one by 4 percentage points in the median, but by 19 to 28 in copper, TiN and AuAl₂, and in an earlier test by 38 in VN."}, "notes": ["The spectrum is that of independent particles, without local fields or spin–orbit coupling. The free electrons' damping isn't calculated, but taken as 0.1 eV. The transitions between bands are smeared by 0.1 eV, and their lifetimes, which would smooth peaks and dips, are left out.", "A reflectance is a flat surface's at normal incidence, and the colour is that of its mirror reflection in daylight. They and ε are means over polarisations. The film is free-standing and has that mean ε, and the sunlight is AM1.5G. The sphere is far smaller than the wavelength, and a value for a range is a mean over photon energy.", "The lowest plasmon is taken as the first energy at which ε₁ rises through zero with an ε₂ under 2, or under 5 if that zero is sharp. The strongest peak of energy loss can lie far higher. Over 8 eV ε₁ often grazes zero, so the plasmon can be many eV wide, and another zero could have counted. Its energy hasn't been tested against measurement."], "values": {"unscreened_plasma_energy_of_free_electrons_eV": 2.8, "least_unscreened_plasma_energy_over_polarisations_eV": 2.49, "polarisation_of_plasmon_and_onset": "along c", "lowest_plasmon_eV": 16.42, "interband_onset_eV": null, "reflectance_percent": {"450 nm": 57, "550 nm": 53, "633 nm": 52, "650 nm": 53}, "permittivity_at_633_nm": {"ε1": 9.2, "ε2": 24}, "interband_ε2": {"0.5 eV": 51, "0.75 eV": 35, "1 eV": 27, "1.25 eV": 25, "1.5 eV": 27, "2 eV": 24, "3 eV": 23, "5 eV": 12}, "colour_CIELAB": {"L*": 78, "a*": -1, "b*": -3, "C*": 3}, "sunlight_absorbed_by_an_opaque_piece_percent": 45, "daylight_through_a_10_nm_film_percent": 17, "width_of_hyperbolic_range_eV": 0.0, "absorption_of_a_small_sphere_in_water_um2_per_um3": {"400 to 700 nm": 8.9, "700 to 1350 nm": 3.9}, "mean_interband_ε2_from_800_to_2500_nm": 31}, "structure": {"origin_choice": 2, "cell": {"a": 5.621, "b": 13.893, "c": 5.332}, "sites": [["Zr", "2a", 0.25, 0.25, 0.0904], ["Zr", "4e", 0.25, 0.5909, 0.6467], ["Al", "2b", 0.25, 0.75, 0.9972], ["Al", "4e", 0.25, 0.0813, 0.3665], ["Al", "4f", 0.0155, 0.25, 0.5764], ["Al", "8g", 0.0023, 0.0826, 0.8583]], "relaxed_in": "r²SCAN", "starting_structure": "a calculated one from the Alexandria database"}, "ground_state": {"method": "r²SCAN", "program": "dft", "energy_above_hull_meV_per_atom": 43, "magnetic_order": "none"}, "notes_on_the_results": {"notes": ["The free electrons' plasma energy is 2.80 eV (2.5 along a, 2.8 along b and 3.1 along c). The plasmon is given for light polarised along c, where the crystal conducts best. That polarisation's ε₁ first rises through zero at 0.58 eV, but with an ε₂ of 46 that is too damped to count as a plasmon. The lowest zero that is sharp, or has little loss, is the plasmon at 16.42 eV.", "For light polarised along c, the ε₂ of the transitions between bands is already over 1 at 0.3 eV, the lowest energy that is looked at, so no onset is given. A clear window, in which it stays under 1 just above the plasmon, is looked for only where the plasmon lies under 5 eV.", "At 633 nm, depending on the polarisation, it reflects 49% along a, 52% along b and 56% along c, a contrast of 6 points by the unrounded values.", "The absorption of a small sphere of it in water has no strong, clear peak between 0.5 and 5 eV, but rises to 40 μm² per μm³ by 5 eV. The sphere's plasmon needs ε₁ near −3.5 and a small ε₂.", "From 2.68 eV to 3.48 eV, ε₁ is negative for one polarisation and positive for another, and that is the widest of several such stretches. But to count as hyperbolic it has to be larger in size than ε₂ in both, and no such range is 0.05 eV wide. Within that stretch it comes nearest at 3.00 eV, where ε is 4.5 + 26i along a, 0.74 + 23i along b and −3.7 + 22i along c.", "The remaining notes are on the crystal's structure and ground state.", "The crystal lies 43 meV per atom above another structure of this formula, a measured one (COD 2100751) in space group I4/mmm."]}, "run_times": {"this_property": ["r²SCAN single point with independent-particle optics (24 atoms, 168 k-points, 84-point k-mesh for the optics, 217 bands, k·p interpolation between the k-points): 46 s on 16 vCPUs (Intel Xeon)."]}}